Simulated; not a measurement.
{"formula": "Y2SnTe4", "space_group": "C2/m", "property": "lattice thermal conductivity", "of": {"temperature_K": 600}, "method": {"name": "the phonons' Boltzmann equation with three-phonon, four-phonon and isotope scattering, and wave-like tunnelling between branches, on forces from r²SCAN+rVV10", "program": "The DFT code, phono3py 4.13 and FourPhonon 1.3, with our own scripts for the force constants", "known_error": "In our tests near 300 K, some in PBEsol, crystals that were too anharmonic for this method or had imaginary modes came out at 0.3 to 4 times the measured value."}, "notes": ["The crystal is taken as perfectly ordered, and any mixing of its elements on one kind of site, as in a solid solution, would usually lower the conductivity, and greatly if their masses differ widely.", "An element's sites are numbered in the order in which the structure lists them.", "Wavevectors q are in the reciprocal axes of the conventional cell.", "The values leave out spin–orbit coupling.", "The remaining notes are on the crystal's structure and ground state.", "Without spin–orbit coupling, a narrow gap in r²SCAN+rVV10 of a compound of Sb, Te, Hg or Tl can be too wide as well as too narrow."], "caution": "Some of these results are doubtful; see the notes after them.", "values": {"conductivity_W_per_m_K": null}, "structure": {"cell": {"a": 16.38, "b": 4.383, "c": 7.599, "beta": 115.83}, "sites": [["Y", "4i", 0.2619, 0, 0.2768], ["Sn", "2a", 0, 0, 0], ["Te", "4i", 0.1236, 0, 0.4558], ["Te", "4i", 0.3628, 0, 0.0177]], "relaxed_in": "r²SCAN+rVV10", "starting_structure": "a calculated one from the Alexandria database"}, "ground_state": {"method": "r²SCAN+rVV10", "program": "dft", "energy_above_hull_meV_per_atom": 55, "magnetic_order": "none"}, "notes_on_the_results": {"notes": ["The conductivity isn't settled, since in displacements as large as thermal motion's at 600 K the cubic forces are 31.8% of the harmonic ones, and we trust force constants of the lattice at rest only up to 30%. Its phonons' widths are on average 7.2% of their frequencies. The fitted force constants give no imaginary phonon.", "The solution itself came to 0.64 W/(m K), as a mean over directions. That and the figures below may be far off, and count as no values. In our tests, crystals that were too anharmonic mostly came out at 0.4 to 0.9 times their measured conductivities, but CuI at 4 times. The force constants were fitted to the forces in 206 randomly displaced supercells, with Born charges found by perturbation theory with r²SCAN.", "By direction, the solution came to 0.54 W/(m K) along a, 0.78 along b and 0.56 along c, and its principal values are 0.53, 0.60 and 0.78. The lowest lies 25° from a.", "The heat capacity is 1.17 MJ/(m³ K). In displacements as large as classical thermal motion's, the cubic forces are 32% of the harmonic ones. The strongest bonds set that figure, which says little of a loosely held atom. Over all the modes, most of which carry little heat, the phonons' widths are on average 7.2% of their frequencies. Four-phonon collisions make 15% of the scattering of those that carry the heat.", "Half of the heat is carried by phonons below 29 cm⁻¹, and nine tenths below 91, in a spectrum that reaches 195. Half is carried by free paths of over 8.1 nm, in modes that hold 1.2% of the heat capacity. Half is carried by phonons that are faster than 1.6 km/s, and half by those that live longer than 5.0 ps. These medians follow whichever modes still carry the heat, so more scattering can raise them.", "By frequency, in steps of 20 cm⁻¹ from zero, the shares of the heat are 33, 35, 13, 7, 5, 2, 1 and 2%, with 3% above 160. By branch, counted from the lowest at each wavevector, the first 6 carry 26, 27, 23, 3, 3 and 3%, and the other 15 together 16%.", "These are the 8 modes with the largest shares of the heat on this mesh of 1,530 wavevectors, each with its number of equivalent wavevectors, its frequency, speed and lifetime, and their joint share: branch 1 at q = (0, 1/17, 0), ×2, 8 cm⁻¹, 1.7 km/s, 100 ps, 2.6%; branch 2 at q = (1/5, 0, −1/9), ×2, 9 cm⁻¹, 1.6 km/s, 96 ps, 2.1%; branch 3 at q = (0, 1/17, 0), ×2, 15 cm⁻¹, 3.4 km/s, 20 ps, 1.9%; branch 2 at q = (0, 1/17, 1/9), ×4, 13 cm⁻¹, 1.9 km/s, 31 ps, 1.6%; branch 1 at q = (1/5, 1/17, 0), ×4, 11 cm⁻¹, 1.6 km/s, 40 ps, 1.6%; branch 3 at q = (1/5, 1/17, −1/9), ×4, 22 cm⁻¹, 3.1 km/s, 11 ps, 1.5%; branch 2 at q = (1/5, 1/17, 0), ×4, 12 cm⁻¹, 1.9 km/s, 29 ps, 1.4%; branch 1 at q = (0, 0, 1/9), ×2, 10 cm⁻¹, 1.8 km/s, 48 ps, 1.4%. The modes nearest Γ also stand for the longer waves that the mesh misses, so their shares, and those of the lowest frequencies, depend on the mesh. The four-phonon rates are sampled at random, so the lifetime and share of a mode that is scattered mostly that way can be far off.", "It would be 15% higher without four-phonon scattering, the same with one isotope of each element, and the same by relaxation times, which treat every collision as resisting the flow. Tunnelling between modes gives 26% of it, or 0.16 W/(m K), which is left out of the shares of the heat above. Our own correction for the longest sound waves, which phono3py's mesh samples poorly, gives 9% of the conductivity. In grains of 100 nm, whose walls scatter every phonon, it is 0.56 W/(m K), or 88% as much. That includes 0.16 W/(m K) of tunnelling, which was calculated again with the walls' scattering added to the modes' widths. Of the heat in those grains, tunnelling aside, half is carried below 33 cm⁻¹ and nine tenths below 98, and the lowest three branches carry 70%. With tunnelling, the conductivity within such a grain is 0.48 W/(m K) along a, 0.69 along b and 0.47 along c. Tunnelling isn't calculated again for the mean values without four-phonon scattering and with one isotope of each element, but is held at 0.16 W/(m K).", "By the fitted force constants, the lowest optical mode at Γ is 50 cm⁻¹, moving the atoms mostly along b, with 78% of its kinetic energy on Sn and 14% on Te (14% on Te1); and the lowest mode of the waves that double the cell, at q = (1, 0, 1/2), is 21 cm⁻¹, with 55% of its kinetic energy on Te (34% on Te1 and 22% on Te2), 25% on Y and 20% on Sn. Under 40 cm⁻¹ the fit can be off by tens of cm⁻¹, and can hide a weak instability. A mode can be low because its atoms are heavy, so these shares needn't show which atom is held most loosely.", "At 600 K its phonons are strongly damped. Heat then also shifts their frequencies, which is left out, and can change the value by a third or more.", "A separate calculation of its harmonic spectrum, by frozen waves, found no imaginary mode at its own wavevectors."]}, "run_times": {"this_property": ["Drawing of randomly displaced supercells: 1 s on 4 vCPUs (Intel Xeon).", "r²SCAN+rVV10 single point, 154 runs: from 4 s (28 atoms, 2×2×2 k-mesh) to 31 s (35 atoms, 8 k-points) on 16 vCPUs, summing to 34 min.", "r²SCAN+rVV10 single point, 56 runs: from 21 s (21 atoms, 2×2×2 k-mesh) to 50 s (21 atoms, 12 k-points) on 4 vCPUs (Intel Xeon), summing to 29 min.", "r²SCAN DFPT permittivity and Born charges with their ground state (7 atoms, 96 k-points, further k-points of its own for the field's response): 28 s on 16 vCPUs (AMD EPYC).", "phono3py and FourPhonon, phonon Boltzmann transport with three-phonon scattering and randomly sampled four-phonon processes, after a fit of force constants to given forces (7 atoms, 1,530 three-phonon q-points): 7.1 min on 16 vCPUs (AMD EPYC).", "Together these used 13 vCPU-hours."]}}